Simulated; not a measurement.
{"formula": "ReO2", "space_group": "Pbcn", "property": "refractive index and optical absorption", "method": {"name": "r²SCAN by independent particles, moved to HSE06's gap, without excitons, local fields, phonons or spin–orbit coupling", "program": "dft", "known_error": "In our test on PbTe, whose gap spin–orbit coupling nearly closes, this method falsely made it a solar cell of 28% efficiency."}, "notes": ["Spin–orbit coupling, which is left out, may change the gap and this spectrum.", "The onsets share the error of HSE06's gap. In our one test on a magnet of a 4d or 5d metal HSE06's gap was about 2 eV wider than the measured one, and in 44 magnetic insulators of 3d metals it missed by 0.7 eV on average.", "Coordinates of k are in the reciprocal axes of the conventional cell.", "The remaining notes are on the crystal's structure and ground state.", "The magnetic orders were compared without spin–orbit coupling, which is strong on Re, and can change which is lowest.", "r²SCAN can choose the wrong magnetic order, or give one to a crystal that really has none."], "caution": "Some of these results are doubtful; see the notes after them.", "structure": {"cell": {"a": 4.831, "b": 5.659, "c": 4.564}, "sites": [["Re", "4c", 0, 0.1069, 0.25], ["O", "8d", 0.2584, 0.1396, 0.5907]], "relaxed_in": "r²SCAN", "starting_structure": "a measured one from the Crystallography Open Database"}, "values": {"refractive_index_at_long_wavelengths": 4.08, "electronic_permittivity": 16.7, "refractive_index_at_589_nm": 2.61, "refractive_index_at_589_nm_by_polarisation": {"along a": 1.98, "along b": 2.74, "along c": 3.07}, "birefringence_at_long_wavelengths": 0.78, "birefringence_at_589_nm": 1.087, "abbe_number": null, "onset_of_direct_absorption_at_1_per_μm_eV": 1.5, "onset_above_band_gap_eV": 0.43, "onset_of_direct_absorption_at_10_per_μm_eV": 1.54, "direct_absorption_at_589_nm_per_μm": 44, "efficiency_of_an_ideal_solar_cell_0.5_μm_thick_by_direct_absorption_percent": 20.5}, "ground_state": {"method": "r²SCAN", "program": "dft", "energy_above_hull_meV_per_atom": 0, "magnetic_order": "antiferromagnetic"}, "notes_on_the_results": {"notes": ["Spin–orbit coupling takes much of r²SCAN's gap, so this spectrum, which lacks it, may be far from the real one.", "Every transition is moved up by 0.89 eV, which makes the least direct gap 1.50 eV, as in HSE06. The band gap in HSE06 is 1.08 eV, and without phonons nothing is absorbed between the two.", "The transition across r²SCAN's least direct gap, at a point near k = (0.25, 0.09, 0.02), is weak: its Kane energy 2|p|²/m is 0.24 eV, as a mean over polarisations (0.18 along a, 0.53 along b and 0.02 along c). The first transition at that point whose mean Kane energy is 1 eV or more lies 1.76 eV higher. But absorption is strong just above that gap, so the transition across the least direct gap doesn't describe the edge.", "The polarisations' onsets lie close together: their spread, from where one reaches 1 per μm to where all do, is 0.02 eV.", "Up to 9 eV, the mean ε₂, smoothed by 0.1 eV, has peaks of 37 at 1.8 eV and 15 at 3.4 eV.", "Light of 589 nm lies above the direct gap, so the index there is the real part of a complex one, which we haven't tested and which can change fast with the wavelength. The mean index doesn't rise from 656 nm to 486, where it is 3.30 and 3.25, so it has no Abbe number.", "Sunlight (AM1.5G) offers 44.7 mA/cm² above the band gap of 1.08 eV, of which a film 500 nm thick on a mirror, with no reflection at its front, absorbs 28.8 by direct transitions. With only the radiative loss of a perfect absorber with that gap, a film's efficiency would be 20.5%. With so indirect a gap a real film also absorbs with a phonon's help, as silicon does, and could be far more efficient. That is as uncertain as the absorption near the edge.", "The shift exceeds the gap that it corrects, so the strength of the absorption near the edge is uncertain. Where that absorption is strong, the index is uncertain too, even at long wavelengths. In a magnet one shift for all transitions is crude, and those within an ion's own shell, which colour many such crystals, are missing. If p, d or f levels of Re form a band edge, spin–orbit coupling mixes them, which can brighten a weak or forbidden transition, though not one that parity forbids.", "HSE06 can hold up moments and open a false gap in a compound of a 4d or 5d metal that is really a metal, as many ruthenates and molybdates are.", "The remaining notes are on the crystal's structure and ground state.", "Without a U, the gap in r²SCAN of a compound with moments on an open d shell can be several times too narrow."]}, "run_times": {"this_property": ["HSE06 single point with band energies (12 atoms, 64 k-points, bands at 4 k-points, spin-polarised): 64 s on 16 vCPUs (AMD EPYC).", "r²SCAN single point with independent-particle optics, 2 runs (12 atoms, 300 k-points, spin-polarised): 95 s (1 k-point for the optics, 36 empty bands) and 22 min (51 empty bands, k·p interpolation between the k-points) on 4 vCPUs (AMD EPYC).", "Together these used 1.9 vCPU-hours."]}}